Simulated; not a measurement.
{"formula": "Ca5AgGa2", "space_group": "I4/mcm", "property": "relaxed structure and formation energy", "method": {"name": "r²SCAN", "program": "dft", "known_error": "On alloys and other crystals with few anions or none in our tests, it missed measured formation enthalpies by 0.05 eV per atom and volumes by 1.5% on average. Its competing phases and elements may have used any of our builds. Put on one zero, their energies agreed within 0.13 meV per atom in nine of ten, but about one magnetic run in fifty ended in another state."}, "notes": ["A learned potential took the relaxation's first steps, and DFT finished it. No distortion of lower symmetry was looked for, except any that an order of spins or orbitals brings, so the crystal may be unstable against one.", "The hull is built from a list of measured and predicted phases of these elements, in the same method. Most of those were relaxed by a learned potential and then loosely by DFT, which in a few left the potential's cell as it was.", "In our tests the cohesive energies of 22 transition metals missed by 0.4 eV per atom on average, and a compound carries its elements' errors in proportion.", "The states at the Fermi level are averaged over about 0.1 eV.", "A label such as Ca1 counts that element's sites, in the structure's order.", "The formation energy is relative to fcc Ca, fcc Ag and α-Ga.", "Our list of phases has no other structure of this formula, so none was compared."], "structure": {"cell": {"a": 8.051, "c": 14.5}, "sites": [["Ca", "4c", 0, 0, 0], ["Ca", "16l", 0.171, 0.671, 0.1406], ["Ag", "4a", 0, 0, 0.25], ["Ga", "8h", 0.3829, 0.8829, 0]], "relaxed_in": "r²SCAN", "before_relaxation": {"source": "a calculated one from the Alexandria database", "space_group": "I4/mcm", "cell": {"a": 8.067, "c": 14.562}, "sites": [["Ca", "4c", 0, 0, 0], ["Ca", "16l", 0.17, 0.67, 0.1416], ["Ag", "4a", 0, 0, 0.25], ["Ga", "8h", 0.3818, 0.8818, 0]]}}, "values": {"formation_energy_eV_per_atom": -0.365, "energy_above_hull_meV_per_atom": 15, "cohesive_energy_eV_per_atom": 2.74, "band_gap_eV": 0.0, "states_at_fermi_level_per_eV_per_atom": 0.7, "unenhanced_sommerfeld_coefficient_mJ_per_K2_per_mol_of_atoms": 1.65, "density_g_per_cm3": 3.16, "volume_Å3_per_atom": 29.37, "magnetic_order": "none", "dimensions_of_bonding": 3, "is_polar": false, "nearest_neighbours_Å": {"Ga–Ga": 2.67, "Ca–Ga": 3.12, "Ca–Ag": 3.38}, "neighbours": {"Ca1": "4 Ga at 3.22 Å, 8 Ca at 3.61 Å and 2 Ag at 3.62 Å", "Ca2": "3 Ga (2 at 3.12 and 1 at 3.16 Å), 2 Ag at 3.38 Å and 4 Ca (2 at 3.61, 1 at 3.65 and 1 at 3.89 Å)", "Ag": "10 Ca (8 at 3.38 and 2 at 3.62 Å)", "Ga": "1 Ga at 2.67 Å and 8 Ca (4 at 3.12, 2 at 3.16 and 2 at 3.22 Å)"}, "lowest_mixture_of_other_formulas": [{"formula": "Ca28Ga11", "space_group": "Imm2", "share_of_atoms": 0.542, "formation_energy_eV_per_atom": -0.362, "structure_is_from": "the Materials Project"}, {"formula": "CaAg", "space_group": "Cmcm", "share_of_atoms": 0.25, "formation_energy_eV_per_atom": -0.306, "structure_is_from": "the Materials Project"}, {"formula": "Ca8Ga7", "space_group": "P2_13", "share_of_atoms": 0.208, "formation_energy_eV_per_atom": -0.519, "structure_is_by_analogy": true}], "energy_above_that_mixture_meV_per_atom": 15}, "notes_on_the_results": {"notes": ["The relaxed crystal is itself among the listed phases, one from Alexandria.", "No moments survive from a start with parallel spins. The first, coarse run had moments, which died in the relaxation."]}, "run_times": {"relaxation_and_ground_state": ["The learned potential PET-MAD, first guess at the structure, which DFT may not use (16 atoms): 14 s on 4 vCPUs (AMD EPYC).", "r²SCAN single point, 4 runs (16 atoms): from 12 s (75 k-points, light settings) to 32 s (3×3×3 k-mesh, spin-polarised) on 4 vCPUs (AMD EPYC), summing to 98 s.", "r²SCAN relaxation, 2 runs (16 atoms, 5×5×5 k-mesh, spin-polarised, 6 steps): 37 s each on 16 vCPUs (AMD EPYC).", "r²SCAN single point with band energies (16 atoms, 5×5×5 k-mesh, bands at 61 k-points): 19 s on 16 vCPUs (AMD EPYC).", "Together these used 32 vCPU-minutes."]}}